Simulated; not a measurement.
{"formula": "TiPdIn2", "space_group": "P4/mmm", "property": "magnetic ground state among collinear orders", "method": {"name": "r²SCAN", "program": "dft", "known_error": "On metals with no moment on V to Ni or in an f shell in our tests, it told rightly whether a magnet has a net moment or is an antiferromagnet in 4 of 7, gave moments to 7 of 18 that have no magnetic order, and made weak magnets' moments several times too large. Its competing phases and elements may have used any of our builds. Put on one zero, their energies agreed within 0.13 meV per atom in nine of ten, but about one magnetic run in fifty ended in another state."}, "notes": ["The moments are spins alone, and a site's is that within a sphere whose radius is about 0.4 of its atom's shortest bond."], "caution": "Some of these results are doubtful; see the notes after them.", "structure": {"cell": {"a": 3.125, "c": 7.496}, "sites": [["Ti", "1a", 0, 0, 0], ["Pd", "1b", 0, 0, 0.5], ["In", "2h", 0.5, 0.5, 0.2661]], "relaxed_in": "r²SCAN", "starting_structure": "a calculated one from the Alexandria database"}, "values": {"magnetic_order": "antiferromagnetic", "kind_of_order_is_decided_in_this_method": true, "net_moment_μB_per_formula_unit": 0.0, "site_moments_μB": {"Ti": [0.64, -0.64]}, "list_of_orders": [{"order": "the ground state's order (spins opposed in all of the Ti–Ti pairs at 3.11 Å and all at 7.54 Å)", "energy_meV_per_magnetic_atom": -10.8}, {"order": "no moments", "energy_meV_per_magnetic_atom": 0}]}, "ground_state": {"method": "r²SCAN", "program": "dft", "energy_above_hull_meV_per_atom": 36}, "notes_on_the_results": {"notes": ["By their coarse meshes of k-points, the list's energies can be several meV off.", "Spins are opposed in all of the Ti–Ti pairs at 3.13 Å and in none at 4.42 Å. The spins form alternating (111) layers, 2.1 Å apart. Only some starts reach its moments, and DFT often gives such a metal moments that the real one lacks, so this one's may not be real.", "This is the lowest state found from nine collinear starts. The list's distances and energies, per Ti, are from rougher runs with fewer k-points, on the structure relaxed from parallel spins. With the two compared states relaxed and with the full k-points, this state lies 7.1 meV per Ti below the state without moments."]}}